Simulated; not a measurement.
{"title": "Ligand exchange on a hydrogen-ended face, on Si(100)-(2×1), with one H on each dimer atom: B(OEt)₃ binds at Si–H and loses OEt as EtOH", "sort": "ligand exchange on a hydrogen-ended face", "process": "Steps of this sort occur in a precursor's half-cycle of atomic layer deposition. These molecules and this surface are one of many combinations that were calculated for comparison, and need not be a working process.", "equation": "Si–H* + B(OEt)₃ → Si–B(OEt)₂* + EtOH", "notation": "A star marks what is bound to the surface. OEt is ethoxo.", "surface": "Si(100)-(2×1), with one H on each dimer atom", "molecules": ["B(OEt)₃, triethoxyborane (TEB)", "EtOH, ethanol"], "series": [{"series": "on several surfaces: B(OEt)₃ binds at X–H and loses OEt as EtOH", "what_changes": "the surface", "here": "Si(100)-(2×1), with one H on each dimer atom"}, {"series": "on Si(100)-(2×1), with one H on each dimer atom: M(OEt)₃ binds at Si–H and loses OEt as EtOH", "what_changes": "the central atom M", "here": "B"}, {"series": "on Si(100)-(2×1), with one H on each dimer atom: BL₃ binds at Si–H and loses L as HL", "what_changes": "the ligand L", "here": "OEt"}], "method": {"slab": "The slab was cut from the bulk crystal, with 7 atomic layers and an H-capped back. The lowest 2 layers and their H are held. The cell has r²SCAN+rVV10's own lattice constants. This is the flat monohydride, whereas a wafer that was last cleaned in HF is rougher and richer in H. For this record DFT relaxed all but the 32 held atoms of the slab's 80 (Si₅₆H₂₄), in a periodic cell of 10.87 by 10.87 Å at 90° (1.18 nm²) that is 27.5 Å high. Any DFT that went into making the slab beforehand, as for its lattice constants, was done in our DFT code, another plane-wave PAW code.", "dft": "Plane-wave PAW DFT in VASP 6.6.1, with a cutoff of 500 eV, a 2×2 mesh of k-points shifted from Γ by 0.5 and 0.5 of a step, Gaussian smearing of 0.01 eV and a dipole correction. Each gas is one molecule in a box, at the same cutoff. The PAW datasets are VASP's B_GW, C_GW_new, H_GW, O_GW_new and Si, whose projectors are applied in real space on slabs. Structures were converged on r²SCAN+rVV10's own forces, to 0.03 eV/Å unless a doubt says otherwise, by our optimiser, in which a learned potential only chooses the next point. Each energy is then a single point from a fresh start, with its total moment held at a whole number. Where a closed shell on a slab had orbitals that polarise easily, or a narrow gap, a start with opposed moments was tried too, and a triplet if that won, if the gap was narrow or, in r²SCAN+rVV10, if one atom had filled and empty levels close together. A molecule with a small gap was tried at other total moments. Other methods began from r²SCAN+rVV10's moments, and on a slab kept an open shell's total. The lowest state is given, and that search can miss a lower one. The values in HSE06-D3(BJ), rev-vdW-DF2 and RPBE are such single points on r²SCAN+rVV10's structures, and not those methods' own minima or saddles. RPBE has no dispersion term, so can put a state that dispersion binds, as it does a large adsorbed molecule, far too high. Short launches in RPBE start each run, seed its spins, and print the charges of r²SCAN+rVV10's orbitals, which they then hold still. Their energies and forces, of which VASP can warn, aren't used.", "search": "Paths were searched with the potential PET-MAD (PET-MAD-S 1.6, learned from r²SCAN without spin), with D3(BJ) added. From 2 choices of reacting atoms it relaxed 224 poses with the bonds half made, tried to climb from 32 of them to saddles, and drove the bonds from 20 other starts, and found 41 paths, repeats included. A second learned potential made 175 further searches for saddles and relaxed 200 poses of the adsorbed gas. The path that is given began as the second potential's proposal. 5 of the lowest paths were then tried in DFT. The record gives one that runs downhill from the gas if there is one, and otherwise the lowest, preferring those without side reactions. Each saddle has a negative curvature in DFT, and was followed down on both sides. A lower path, or another reaction altogether, may exist. Any barrier between the gas and the path's start wasn't searched for in DFT.", "clusters": "A value “on a cluster” is the slab's in HSE06-D3(BJ), plus the named method's less HSE06-D3(BJ)'s on C6H25BO3Si4, which is cut from each structure around the reacting atoms, with H on its 8 cut bonds. A gas is its own cluster. Those runs are PySCF's, all-electron and scalar-relativistic (X2C), with density fitting and no counterpoise correction. The functionals are in x2c-TZVPPall with added diffuse functions, and the VV10 and rVV10 terms are evaluated on densities that were converged without them. Whatever the cluster leaves out, such as most of a molecule's binding by dispersion, stays the hybrid's. As a test of the cut, the change from r²SCAN+rVV10 to HSE06-D3(BJ) in the barrier differs by 0.05 eV between cluster and slab, or 3% of that value. In six other cases, ωB97M-V's values on a cluster lay a mean 0.07 eV (6%) from its values on the whole slab in our DFT code, mostly binding more, and 0.19 eV (25%) for one adsorption.", "zero_point_terms": "They are harmonic, from the vibrations of 13 atoms at and around the reacting bonds, with all the others held. Each is for r²SCAN+rVV10's own states, and needn't suit a method whose value is between others. None is given for a value whose free molecule isn't wholly among those atoms. DFT's are from central differences of 0.03 Å, which soften the turning of an X–H, so that a free H₂'s or HF's reads up to about 200i cm⁻¹. "}, "known_errors": ["This sort of step hasn't been checked against measurements. Where 17 of our saddles' energies from the gas were set against experiments, mostly for small molecules on silicon and metals, r²SCAN+rVV10 was off by 0.38 eV on average (70% of their mean size), and too low in 16. On the same structures the error was 0.30 eV (55%) in rev-vdW-DF2, 0.28 eV (51%) in RPBE. These checks, and any counts of repeated searches, are from calculations in our DFT code, another code. On our DFT code's structures for 81 cases, VASP's barriers and energies differed from that code's by a mean 0.016 eV in r²SCAN+rVV10 (1.4% of their mean size), by 0.009 eV or less in HSE06-D3(BJ) and RPBE (under 1%), and by 0.031 eV in rev-vdW-DF2 (3%). In the 38 quickest of 64 cases that were repeated whole, r²SCAN+rVV10's values differed by a median 0.013 eV (1%). But three of those searches ended with another path or site, and had values up to fourfold, or 1.5 eV, apart.", "In 97 random steps of this kind, searched with one potential, a second search with twice the tries found a path more than 0.1 eV lower, or one with no barrier, in 16, where barriers averaged 0.9 eV. Three slower ones hadn't ended, and neither search can find a mechanism that wasn't among its routes.", "In our DFT code, a finer k-mesh moved barriers and reaction energies by under 0.01 eV on average (under 1%), and by 0.17 eV at most.", "Energies are electronic ones, extrapolated to no smearing, with no zero-point, thermal or entropy terms and no spin–orbit coupling. They hold for this slab and coverage, and the slab's size wasn't varied for this case."], "reacting_bonds": {"site_and_mechanism": "at a SiH bonded to three Si, with that group's own hydrogen", "bonds_to_form": ["H79–O84", "B81–Si55"], "bonds_to_break": ["Si55–H79"], "bonds_free_to_break_or_stay": ["B81–O84"]}, "outcome": "One saddle was found on the path.", "values": [{"quantity": "barrier", "definition": "The energy of the saddle less that of the adsorbed complex. The path itself starts 0.04 eV above the latter, and no barrier between those two was calculated.", "eV": {"r²SCAN+rVV10": 1.93, "HSE06-D3(BJ)": 1.85, "rev-vdW-DF2": 1.85, "RPBE": 2.13, "ωB97M-V on a cluster": 2.05}, "agreement": "The slab's 3 methods with dispersion span 0.08 eV, or 4% of r²SCAN+rVV10's value.", "zero_point_term_to_add_eV": {"r²SCAN+rVV10": 0.01}}, {"quantity": "saddle's energy from the gas", "definition": "The energy of the saddle less that of the reactants apart. It's negative where the saddle lies below the gas's level.", "eV": {"r²SCAN+rVV10": 1.41, "HSE06-D3(BJ)": 1.23, "rev-vdW-DF2": 1.29, "RPBE": 2.51, "ωB97M-V on a cluster": 1.45}, "agreement": "The slab's 3 methods with dispersion agree on the sign, and span 0.18 eV, or 13% of r²SCAN+rVV10's value. RPBE, without dispersion, has the same sign as r²SCAN+rVV10."}, {"quantity": "reverse barrier", "definition": "The energy of the saddle less that of the path's end.", "eV": {"r²SCAN+rVV10": 0.67, "HSE06-D3(BJ)": 0.62, "rev-vdW-DF2": 0.64, "RPBE": 0.66, "ωB97M-V on a cluster": 0.73}, "agreement": "The slab's 3 methods with dispersion span 0.05 eV, or 7% of r²SCAN+rVV10's value.", "zero_point_term_to_add_eV": {"r²SCAN+rVV10": -0.04}}, {"quantity": "largest rise", "definition": "Each method's own largest rise from one state to a later one, between the reactants and the products, among the states that it calculated. In r²SCAN+rVV10 it's from the adsorbed complex to the saddle.", "eV": {"r²SCAN+rVV10": 1.93, "HSE06-D3(BJ)": 1.85, "rev-vdW-DF2": 1.85, "RPBE": 2.51, "ωB97M-V on a cluster": 2.05}, "agreement": "The slab's 3 methods with dispersion span 0.08 eV, or 4% of r²SCAN+rVV10's value.", "zero_point_term_to_add_eV": {"r²SCAN+rVV10": 0.01}}, {"quantity": "adsorption energy", "definition": "The energy of the adsorbed complex less that of the reactants apart. It's negative where the gas binds, before it reacts. Only places near the reacting sites were searched.", "eV": {"r²SCAN+rVV10": -0.53, "HSE06-D3(BJ)": -0.62, "rev-vdW-DF2": -0.56, "RPBE": 0.37, "ωB97M-V on a cluster": -0.6}, "agreement": "The slab's 3 methods with dispersion agree on the sign, and span 0.09 eV, or 17% of r²SCAN+rVV10's value. RPBE, without dispersion, has the opposite sign to r²SCAN+rVV10."}, {"quantity": "reaction energy", "definition": "The energy of the products apart less that of the reactants apart. It's negative where the step releases energy. The surface after was relaxed from this path's end, and may not be in its lowest form.", "eV": {"r²SCAN+rVV10": 1.1, "HSE06-D3(BJ)": 0.94, "rev-vdW-DF2": 0.99, "RPBE": 1.4, "ωB97M-V on a cluster": 1.08}, "agreement": "The slab's 3 methods with dispersion agree on the sign, and span 0.16 eV, or 15% of r²SCAN+rVV10's value. RPBE, without dispersion, has the same sign as r²SCAN+rVV10."}, {"quantity": "reaction energy to the lowest product found", "definition": "The same equation's energy, to the lowest product of a separate search over sites and conformers, which a learned potential proposed and DFT relaxed. No path to that product was calculated. This case's series take this value. Its route or site, before it relaxed: at a SiH bonded to three Si, with that group's own hydrogen. In it Si55 is bonded to B81, Si42, Si47 and Si54; B81 is bonded to O84, O100 and Si55.", "eV": {"r²SCAN+rVV10": 1.0, "HSE06-D3(BJ)": 0.82, "rev-vdW-DF2": 0.88, "RPBE": 1.27}, "agreement": "The slab's 3 methods with dispersion agree on the sign, and span 0.18 eV, or 18% of r²SCAN+rVV10's value. RPBE, without dispersion, has the same sign as r²SCAN+rVV10."}, {"quantity": "reaction energy before anything leaves", "definition": "The energy of the path's end less that of the reactants apart.", "eV": {"r²SCAN+rVV10": 0.73, "HSE06-D3(BJ)": 0.61, "rev-vdW-DF2": 0.65, "RPBE": 1.84, "ωB97M-V on a cluster": 0.71}, "agreement": "The slab's 3 methods with dispersion agree on the sign, and span 0.12 eV, or 16% of r²SCAN+rVV10's value. RPBE, without dispersion, has the same sign as r²SCAN+rVV10."}, {"quantity": "desorption energy of what leaves", "definition": "The energy of the products apart less that of the path's end. It includes the surface's relaxation afterwards, and no barrier to it was searched for.", "eV": {"r²SCAN+rVV10": 0.37, "HSE06-D3(BJ)": 0.33, "rev-vdW-DF2": 0.34, "RPBE": -0.44, "ωB97M-V on a cluster": 0.37}, "agreement": "The slab's 3 methods with dispersion agree on the sign, and span 0.04 eV, or 11% of r²SCAN+rVV10's value. RPBE, without dispersion, has the opposite sign to r²SCAN+rVV10."}], "rate_constants": {"about": "log₁₀ of rates in s⁻¹ over one saddle at one site, by harmonic transition-state theory. Each takes its method's energies, and r²SCAN+rVV10's quantum vibrations of the atoms that the zero-point terms cover, with those under 50 cm⁻¹ raised to that. The spread is that of the methods with dispersion. It isn't the whole error, since tunnelling, other paths, anharmonic motion and the other atoms' entropy are left out. None is given where a barrier is too low for the theory, or from a molecule that the method binds by under 3kT. They haven't been checked against measurements, and aren't rates of growth or etching.", "tables": [{"of": "From the adsorbed complex over the saddle. The molecule can desorb instead, so this doesn't rank gases by how readily they react.", "rates": [{"celsius": 100, "log10_per_second": {"r²SCAN+rVV10": -13.5, "HSE06-D3(BJ)": -12.3, "rev-vdW-DF2": -12.3, "RPBE": null, "ωB97M-V on a cluster": -15.0}, "spread_in_decades": 2.7}, {"celsius": 200, "log10_per_second": {"r²SCAN+rVV10": -7.9, "HSE06-D3(BJ)": -6.9, "rev-vdW-DF2": -6.9, "RPBE": null, "ωB97M-V on a cluster": -9.1}, "spread_in_decades": 2.2}, {"celsius": 300, "log10_per_second": {"r²SCAN+rVV10": -4.2, "HSE06-D3(BJ)": -3.4, "rev-vdW-DF2": -3.5, "RPBE": null, "ωB97M-V on a cluster": -5.2}, "spread_in_decades": 1.8}, {"celsius": 400, "log10_per_second": {"r²SCAN+rVV10": -1.7, "HSE06-D3(BJ)": -1.0, "rev-vdW-DF2": -1.0, "RPBE": null, "ωB97M-V on a cluster": -2.5}, "spread_in_decades": 1.5}]}, {"of": "Backwards from the path's end over the saddle. The molecule can desorb instead, so this doesn't rank gases by how readily they react.", "rates": [{"celsius": 100, "log10_per_second": {"r²SCAN+rVV10": 3.8, "HSE06-D3(BJ)": 4.5, "rev-vdW-DF2": 4.2, "RPBE": null, "ωB97M-V on a cluster": 3.0}, "spread_in_decades": 1.5}, {"celsius": 200, "log10_per_second": {"r²SCAN+rVV10": 5.6, "HSE06-D3(BJ)": 6.2, "rev-vdW-DF2": 5.9, "RPBE": null, "ωB97M-V on a cluster": 4.9}, "spread_in_decades": 1.3}, {"celsius": 300, "log10_per_second": {"r²SCAN+rVV10": 6.7, "HSE06-D3(BJ)": 7.2, "rev-vdW-DF2": 7.0, "RPBE": null, "ωB97M-V on a cluster": 6.2}, "spread_in_decades": 1.0}, {"celsius": 400, "log10_per_second": {"r²SCAN+rVV10": 7.6, "HSE06-D3(BJ)": 8.0, "rev-vdW-DF2": 7.8, "RPBE": null, "ωB97M-V on a cluster": 7.1}, "spread_in_decades": 0.9}]}]}, "notes": ["HSE06-D3(BJ)'s exact exchange is on VASP's coarser grid (PRECFOCK = Fast). "], "states": {"about": "All of these are r²SCAN+rVV10's, unless a key names another method. An atom's number is its place in the cell, and a bonded neighbour is any atom within about 1.3 times the sum of the covalent radii, which at a saddle can be a mere contact. Energies count from the surface before the step, with any arriving gas far away. An imaginary wavenumber is from DFT's curvature along a direction that the optimiser's model gave, so its size is roughly a lower limit. Stiff vibrations are the harmonic ones above 1300 cm⁻¹, of the atoms around the reacting bonds alone. A slab's gap and edges are those of the whole thin slab at its k-points, surface states and underside included, so they aren't the material's own. Those points omit Γ, so they can overstate even the slab's gap, and serve only to compare states. Where a molecule has no bound empty level, its LUMO is a state of its box. The dipole is the whole cell's, and is positive where its positive end is on top. Bader's charges are left out where their basins were doubtful, and on a slab with covalent bonds between like atoms, where their signs can mislead. Hirshfeld's are on another scale, and are usually several times smaller. ", "in_order": [{"state": "the surface before the step", "is": "a minimum", "lengths_Å": {"Si55–H79": 1.49}, "stiff_vibrations_per_cm": [2153, 2159], "bonded_neighbours_Å": {"Si55": "H79 1.49, Si47 2.35, Si42 2.36, Si54 2.41", "H79": "Si55 1.49"}, "hirshfeld_charges_e": {"Si55": 0.07, "H79": -0.07}, "gap_eV": {"r²SCAN+rVV10": 1.69, "HSE06-D3(BJ)": 2.12}, "band_edges_from_the_vacuum_eV": {"r²SCAN+rVV10": {"highest_filled": -5.25, "lowest_empty": -3.56}, "HSE06-D3(BJ)": {"highest_filled": -5.5, "lowest_empty": -3.38}}, "dipole_e_Å": 0.04}, {"state": "the arriving gas", "is": "a molecule of BC₆H₁₅O₃", "lengths_Å": {"B81–O84": 1.37}, "stiff_vibrations_per_cm": [1349, 1386, 1424, 1502, 3027, 3072], "bonded_neighbours_Å": {"B81": "O100 1.37, O92 1.37, O84 1.37", "O84": "B81 1.37, C83 1.43"}, "hirshfeld_charges_e": {"B81": 0.28, "O84": -0.19}, "homo_lumo_gap_eV": {"r²SCAN+rVV10": 6.65, "HSE06-D3(BJ)": 7.22}}, {"state": "the adsorbed complex", "is": "a minimum off the path, the lowest that was found with the gas whole, which may lie at another site", "energy_eV": -0.53, "lengths_Å": {"B81–O84": 1.37, "B81–H79": 2.57, "O84–H76": 2.61}, "stiff_vibrations_per_cm": [1344, 1381, 1413, 1490, 2157, 2208, 2995, 3059], "bonded_neighbours_Å": {"H76": "Si52 1.49", "H79": "Si55 1.49", "B81": "O92 1.36, O100 1.36, O84 1.37", "O84": "B81 1.37, C83 1.43"}, "hirshfeld_charges_e": {"H76": -0.06, "H79": -0.06, "B81": 0.28, "O84": -0.18}, "gap_eV": {"r²SCAN+rVV10": 1.69, "HSE06-D3(BJ)": 2.12}, "dipole_e_Å": 0.09}, {"state": "the path's start", "is": "a minimum", "energy_eV": -0.49, "lengths_Å": {"H79–O84": 2.79, "B81–Si55": 3.93, "Si55–H79": 1.49, "B81–O84": 1.37}}, {"state": "the saddle", "is": "a saddle", "energy_eV": 1.41, "lengths_Å": {"H79–O84": 1.02, "B81–Si55": 2.82, "Si55–H79": 2.22, "B81–O84": 1.53}, "angles_deg": {"Si55–H79–O84": 139, "B81–O84–H79": 94, "H79–Si55–B81": 42, "O84–B81–Si55": 84}, "imaginary_wavenumber_per_cm": 271, "stiff_vibrations_per_cm": [1410, 1458, 1479, 2122, 2700, 3070, 3135], "bonded_neighbours_Å": {"Si55": "Si47 2.37, Si42 2.38, Si54 2.42", "H79": "O84 1.02", "B81": "O92 1.34, O100 1.35, O84 1.53", "O84": "H79 1.02, C83 1.49, B81 1.53"}, "hirshfeld_charges_e": {"Si55": -0.08, "H79": 0.11, "B81": 0.26, "O84": -0.07}, "gap_eV": {"r²SCAN+rVV10": 1.66, "HSE06-D3(BJ)": 2.08}, "dipole_e_Å": 0.74}, {"state": "the path's end", "is": "a minimum", "energy_eV": 0.73, "lengths_Å": {"H79–O84": 0.97, "B81–Si55": 2.06, "Si55–H79": 3.6, "B81–O84": 2.58}, "stiff_vibrations_per_cm": [1338, 1364, 1388, 1487, 2158, 2990, 3086, 3710], "bonded_neighbours_Å": {"Si55": "B81 2.06, Si47 2.37, Si42 2.37, Si54 2.42", "H79": "O84 0.97", "B81": "O100 1.36, O92 1.36, Si55 2.06", "O84": "H79 0.97, C83 1.43"}, "hirshfeld_charges_e": {"Si55": 0.04, "H79": 0.13, "B81": 0.16, "O84": -0.18}, "gap_eV": {"r²SCAN+rVV10": 1.68, "HSE06-D3(BJ)": 2.11}, "dipole_e_Å": 0.34}, {"state": "the surface after the step", "is": "a minimum", "lengths_Å": {"B81–Si55": 2.05}, "stiff_vibrations_per_cm": [1344, 2165], "bonded_neighbours_Å": {"Si55": "B81 2.05, Si47 2.37, Si42 2.37, Si54 2.42", "B81": "O100 1.36, O92 1.36, Si55 2.05"}, "hirshfeld_charges_e": {"Si55": 0.03, "B81": 0.16}, "gap_eV": {"r²SCAN+rVV10": 1.69, "HSE06-D3(BJ)": 2.12}, "band_edges_from_the_vacuum_eV": {"r²SCAN+rVV10": {"highest_filled": -4.72, "lowest_empty": -3.03}, "HSE06-D3(BJ)": {"highest_filled": -4.97, "lowest_empty": -2.85}}, "dipole_e_Å": 0.39}, {"state": "the leaving gas", "is": "a molecule of C₂H₆O", "lengths_Å": {"H79–O84": 0.96}, "stiff_vibrations_per_cm": [1428, 1511, 2965, 2997, 3808], "bonded_neighbours_Å": {"H79": "O84 0.96", "O84": "H79 0.96, C83 1.43"}, "hirshfeld_charges_e": {"H79": 0.16, "O84": -0.23}, "homo_lumo_gap_eV": {"r²SCAN+rVV10": 6.29, "HSE06-D3(BJ)": 6.94}}]}, "structures": {"about": "Positions in Å of the reacting groups and the atoms that hold them, with the vacuum along +z. The slab is periodic in its plane, so two bonded atoms may be printed a cell apart. The minima and saddles are r²SCAN+rVV10's.", "the path's start": "Si42 6.87 9.44 13.72; Si47 9.59 12.16 13.71; Si54 10.36 8.66 14.93; Si55 8.66 10.36 14.92; H79 8.29 10.75 16.31; B81 7.39 11.54 18.45; C82 4.30 11.48 18.93; C83 5.16 10.76 17.92; O84 6.49 10.52 18.42; H85 4.68 12.48 19.14; H86 3.28 11.58 18.55; H87 4.25 10.91 19.87; H88 5.23 11.34 16.99; H89 4.75 9.78 17.68; C90 7.33 15.08 18.76; C91 7.93 13.89 18.04; O92 7.01 12.80 18.09; H93 7.14 14.84 19.80; H94 8.01 15.93 18.71; H95 6.39 15.38 18.29; H96 8.11 14.12 16.99; H97 8.88 13.59 18.49; C98 10.67 10.01 18.97; C99 9.16 9.98 19.06; O100 8.68 11.31 18.84; H101 10.99 10.36 17.98; H102 11.09 9.02 19.14; H103 11.09 10.70 19.72; H104 8.83 9.63 20.04; H105 8.74 9.31 18.31", "the saddle": "Si42 6.94 9.47 13.72; Si47 9.56 12.10 13.77; Si54 10.33 8.69 14.92; Si55 8.63 10.40 15.13; H79 7.15 9.95 16.73; B81 7.92 11.43 17.66; C82 4.86 11.38 18.68; C83 5.40 10.83 17.39; O84 6.81 10.38 17.60; H85 5.40 12.27 18.98; H86 3.81 11.65 18.52; H87 4.90 10.63 19.47; H88 5.41 11.57 16.59; H89 4.88 9.93 17.06; C90 7.58 14.79 18.57; C91 8.29 13.83 17.64; O92 7.46 12.68 17.43; H93 7.41 14.33 19.54; H94 8.19 15.69 18.71; H95 6.62 15.09 18.15; H96 8.47 14.28 16.66; H97 9.26 13.52 18.06; C98 10.96 9.85 18.84; C99 9.46 9.82 18.68; O100 9.00 11.15 18.42; H101 11.43 10.20 17.92; H102 11.34 8.84 19.05; H103 11.25 10.51 19.66; H104 8.96 9.45 19.59; H105 9.18 9.16 17.84", "the path's end": "Si42 6.89 9.46 13.79; Si47 9.58 12.11 13.70; Si54 10.37 8.66 14.92; Si55 8.68 10.38 15.04; H79 6.43 9.02 17.51; B81 8.42 11.38 16.83; C82 4.22 10.27 18.63; C83 5.14 10.48 17.44; O84 6.45 9.97 17.70; H85 4.65 10.73 19.53; H86 3.24 10.72 18.44; H87 4.07 9.21 18.82; H88 5.28 11.55 17.23; H89 4.73 10.02 16.54; C90 6.90 13.21 18.88; C91 7.83 13.54 17.74; O92 7.78 12.57 16.67; H93 7.12 12.23 19.29; H94 7.02 13.96 19.67; H95 5.85 13.23 18.56; H96 7.55 14.49 17.27; H97 8.86 13.62 18.09; C98 11.03 9.90 18.65; C99 9.54 9.87 18.41; O100 9.09 11.15 17.98; H101 11.57 10.13 17.73; H102 11.38 8.93 19.01; H103 11.28 10.66 19.40; H104 9.00 9.63 19.33; H105 9.28 9.11 17.66"}, "run_times": ["search for the step's paths with the learned potential PET-MAD and D3(BJ) (105 atoms): 2,682 s on 16 vCPUs (AMD EPYC).", "first guesses at the step's saddles with the learned potential PET-MAD and D3(BJ) (105 atoms): 254 s on 16 vCPUs (Intel Xeon).", "searches for saddles and their ends with a learned potential, and not DFT, 3 runs (105 atoms): 45 to 80 s each on one shared H100.", "relaxations with a learned potential, and not DFT, 2 runs (96 to 105 atoms): 31 to 45 s each on one shared H100.", "checks of the proposed structures with the learned potential PET-MAD and D3(BJ), 2 runs (105 atoms): 46 to 120 s each on 8 vCPUs (AMD EPYC).", "search for the lowest product with the learned potential PET-MAD and D3(BJ) (105 atoms): 512 s on 16 vCPUs (AMD EPYC).", "single points of a molecule or a capped cluster in HSE06-D3(BJ), ωB97M-V, r²SCAN+rVV10, in a triple-zeta basis, in PySCF, 3 runs (9 to 25 atoms): 25 to 196 s each on 8 vCPUs (AMD EPYC, Intel Xeon).", "single points of a molecule or a capped cluster in HSE06-D3(BJ), ωB97M-V, r²SCAN+rVV10, in a triple-zeta basis, in PySCF, 4 runs (30 to 39 atoms): 241 to 411 s each on 16 vCPUs (AMD EPYC, Intel Xeon)."]}